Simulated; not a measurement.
{"formula": "EuGa2Se4", "space_group": "Fddd", "property": "relaxed structure and ground state", "method": {"name": "PBEsol", "program": "dft", "in_general": "The crystal is relaxed with density functional theory in a plane-wave PAW code, using PBEsol, a GGA functional, with spin. DFT starts from a learned potential's guess (PET-MAD or PET-OMat) where that lies near the starting structure, and from the starting structure too where the guess goes far. A few collinear magnetic orders are tried wherever a moment survives, and the relaxation keeps the starting symmetry unless such an order lowers it. All this is at 0 K, for perfectly ordered crystals, without zero-point energy, spin–orbit coupling, a Hubbard U or long-range dispersion forces.", "caveats": ["PBEsol puts Eu's filled 4f levels too high, which narrows the gap of a compound of divalent Eu or closes it, and its volume can be 10% too small.", "The ground state's runs didn't search the filling of the open d or f shell, so a state of lower energy, perhaps with a gap, may have been missed."]}, "notes": ["PBEsol puts Eu's filled 4f levels too high, which narrows the gap of a compound of divalent Eu or closes it, and its volume can be 10% too small."], "caution": "Some of these results are doubtful; see the notes after them.", "structure": {"origin_choice": 2, "cell": {"a": 12.686, "b": 20.987, "c": 21.21}, "sites": [["Eu", "8a", 0.125, 0.125, 0.125], ["Eu", "8b", 0.125, 0.125, 0.625], ["Eu", "16g", 0.125, 0.125, 0.3731], ["Ga", "32h", 0.0841, 0.3046, 0.2496], ["Ga", "32h", 0.1237, 0.2605, 0.7505], ["Se", "32h", 0.0015, 0.2501, 0.338], ["Se", "32h", 0.0014, 0.2503, 0.6626], ["Se", "32h", -0.0047, 0.3422, 0.4988], ["Se", "32h", 0.0161, 0.0851, 0.7513]], "relaxed_in": "PBEsol", "starting_structure": "a measured one from the Crystallography Open Database", "before_relaxation": {"space_group": "Fddd", "origin_choice": 2, "cell": {"a": 12.736, "b": 21.336, "c": 21.579}, "sites": [["Eu", "8a", 0.125, 0.125, 0.125], ["Eu", "8b", 0.125, 0.125, 0.625], ["Eu", "16g", 0.125, 0.125, 0.3731], ["Ga", "32h", 0.0842, 0.3044, 0.2498], ["Ga", "32h", 0.1233, 0.2614, 0.7506], ["Se", "32h", 0.0012, 0.2502, 0.3352], ["Se", "32h", 0.0014, 0.2502, 0.665], ["Se", "32h", 0.0008, 0.3432, 0.4986], ["Se", "32h", 0.0148, 0.0813, 0.751]]}}, "values": {"volume_Å3_per_atom": 25.21, "density_g_per_cm3": 5.71, "formation_energy_eV_per_atom": -1.026, "band_gap_eV": 0.07, "least_direct_gap_eV": 0.07, "magnetic_order": "ferrimagnetic", "net_spin_moment_μB_per_formula_unit": 0.0, "largest_atomic_spin_moment_μB": 6.81}, "measured": ["Measured at an unlisted temperature: a = 12.736 Å, b = 21.336 Å and c = 21.579 Å (Revue de Chimie Minerale 18, 277, 1981; COD 1537039). The relaxed volume is 3.7% smaller. In the measured cell, the relaxed fractional coordinates put every atom within 0.09 Å of its measured place."], "notes_on_the_results": {"notes": ["Relaxed EuGa₂Se₄: space group Fddd, 56 atoms in the primitive cell, 25.21 Å³ per atom, 5.71 g/cm³", "Neighbours: Eu1, Eu2 and Eu3 have 8 Se at 3.11 to 3.18 Å. Ga1 and Ga2 have 4 Se at 2.39 to 2.44 Å [GaSe₄, with angles of 99 to 123°]. Se1 and Se2 have 2 Ga at 2.43 to 2.44 Å (80 to 81° apart) and 2 Eu at 3.15 to 3.18 Å. Se3 and Se4 have 2 Ga at 2.39 to 2.44 Å (108 to 109° apart) and 2 Eu at 3.11 to 3.13 Å. The shortest Ga–Ga distance is 3.13 Å and Eu–Ga 3.90 Å.", "Formation energy: −1.026 eV per atom, from bcc Eu (space group Im-3m, antiferromagnetic in PBEsol), α-Ga (space group Cmce) and trigonal Se (space group P3_121).", "Magnetism: undecided, since the lowest states are too close to rank with confidence. One has a net moment of 1.7 μB per formula unit, and the results here are for another, which is ferrimagnetic, with no net moment. Its opposed Eu moments are equal, as in an antiferromagnet, and it counts as ferrimagnetic only because no symmetry relates their sites. Spins are opposed in all of the Eu1–Eu3 pairs at 5.26 Å and in all of the Eu2–Eu3 pairs at 5.34 Å. The pairs that Se bridges at over 140° are Eu–Se–Eu at 6.13 Å (150 to 152°), all opposed. The moments within atomic spheres, whose radii are about 0.4 of each atom's shortest bond and so grow with it, are Eu1 6.81, Eu2 6.81, Eu3 −6.81 μB.", "This is the lowest state found from 46 collinear starts. On the structure relaxed from parallel spins, rougher runs with fewer k-points give the states these energies in meV per Eu, by the share of pairs that are opposed: all of Eu1–Eu3 at 5.26 Å, all of Eu2–Eu3 at 5.34 Å, half of Eu1–Eu3 at 6.13 Å, half of Eu2–Eu3 at 6.13 Å and all of Eu1–Eu2 at 6.34 Å, −0.8; this order (all of Eu1–Eu3 at 5.26 Å, all of Eu2–Eu3 at 5.34 Å, all of Eu1–Eu3 at 6.13 Å, all of Eu2–Eu3 at 6.13 Å and none of Eu1–Eu2 at 6.34 Å), −0.8; all of Eu1–Eu3 at 5.26 Å, all of Eu2–Eu3 at 5.34 Å, half of Eu1–Eu3 at 6.13 Å, half of Eu2–Eu3 at 6.13 Å and none of Eu1–Eu2 at 6.34 Å, −0.8; parallel, 0. With the full k-points, and relaxed only where that promised a gain, this state lies 0.9 meV per Eu below parallel spins. Relaxing this order promised next to no gain, so its structure is the one to which the parallel start relaxed. The list leaves out further states, from −0.7 up.", "Band gap (PBEsol): 0.07 eV, direct, at Γ. Both edges belong to the spin of the negative moments. But PBEsol puts europium's filled 4f states too high, so the real gap may be much wider."], "on_the_method": {"caveats": ["Band gap (PBEsol): 0.07 eV, direct, at Γ. Both edges belong to the spin of the negative moments. But PBEsol puts europium's filled 4f states too high, so the real gap may be much wider."]}}, "run_times": {"this_calculation": ["The learned potential PET-OMat, first guess at the structure, which DFT may not use (56 atoms): 11 s on 4 vCPUs (AMD EPYC).", "PBEsol single point, 52 runs (spin-polarised): from 34 s (56 atoms, 3×3×3 k-mesh, light settings) to 3.8 min (112 atoms, 18 k-points, light settings) on 16 vCPUs, summing to 85 min.", "PBEsol relaxation (56 atoms, 3×3×3 k-mesh, spin-polarised, 6 steps): 1.8 min on 16 vCPUs (AMD EPYC).", "PBEsol single point with band energies, 2 runs (56 atoms, 4×4×4 k-mesh, spin-polarised): 2.1 min (bands at 12 k-points) and 3.8 min (bands at 50 k-points) on 16 vCPUs (AMD EPYC).", "Together these used 25 vCPU-hours."]}}